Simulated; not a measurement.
{"formula": "RbCuF3", "space_group": "I4/mcm", "property": "refractive index and optical absorption", "method": {"name": "r²SCAN by independent particles, moved to HSE06's gap, without excitons, local fields, phonons or spin–orbit coupling", "program": "dft", "known_error": "We have no test on magnets, and in our tests on 54 other crystals with direct gaps over 1.2 eV, it missed the refractive index measured below the gap by 3% on average."}, "notes": ["The onsets share the error of HSE06's gap. In our tests on 44 magnetic insulators of 3d metals, HSE06 missed the measured gap, mostly an edge of absorption, by 0.7 eV on average, and was usually too wide.", "The remaining notes are on the crystal's structure and ground state.", "r²SCAN can choose the wrong magnetic order, or give one to a crystal that really has none."], "caution": "Some of these results are doubtful; see the notes after them.", "structure": {"cell": {"a": 6.012, "c": 7.861}, "sites": [["Rb", "4a", 0, 0, 0.25], ["Cu", "4d", 0, 0.5, 0], ["F", "4b", 0, 0.5, 0.25], ["F", "8h", 0.2206, 0.7206, 0]], "relaxed_in": "r²SCAN", "starting_structure": "a calculated one from the Materials Project"}, "values": {"refractive_index_at_long_wavelengths": 1.61, "electronic_permittivity": 2.61, "refractive_index_at_589_nm": 1.65, "refractive_index_at_589_nm_by_polarisation": {"across c": 1.63, "along c": 1.68}, "birefringence_at_long_wavelengths": 0.04, "birefringence_at_589_nm": 0.042, "abbe_number": 24, "onset_of_direct_absorption_at_1_per_μm_eV": 4.66, "onset_above_band_gap_eV": 0.03, "onset_of_direct_absorption_at_10_per_μm_eV": 4.66, "direct_absorption_at_589_nm_per_μm": 0, "efficiency_of_an_ideal_solar_cell_0.5_μm_thick_by_direct_absorption_percent": 0.0}, "ground_state": {"method": "r²SCAN", "program": "dft", "energy_above_hull_meV_per_atom": 0, "magnetic_order": "antiferromagnetic"}, "notes_on_the_results": {"notes": ["Every transition is moved up by 3.01 eV, which makes the least direct gap 4.66 eV, as in HSE06. The band gap in HSE06 is 4.63 eV, and without phonons nothing is absorbed between the two.", "The transition across r²SCAN's least direct gap is weak: its Kane energy 2|p|²/m is 0.13 eV, as a mean over polarisations (0.20 across c and 0.00 along c). No transition at that point up to 3.0 eV higher has a mean Kane energy of 1 eV. But absorption is strong just above that gap, so the transition across the least direct gap doesn't describe the edge.", "Some polarisation reaches 1 per μm at 4.66 eV, and at 4.78 eV all of them do, a spread of 0.12 eV. By axis, it is first reached at 4.66 eV across c and 4.78 eV along c.", "Up to 12 eV, the mean ε₂, smoothed, has 5 peaks, of which the lowest in energy and the most prominent are 4.9 at 4.9 eV, 0.49 at 7.6 eV, 1.2 at 8.9 eV and 0.89 at 11.4 eV.", "The shift exceeds the gap that it corrects, so the strength of the absorption near the edge is uncertain. Where that absorption is strong, the index is uncertain too, even at long wavelengths. In a magnet one shift for all transitions is crude, and those within an ion's own shell, which colour many such crystals, are missing.", "The remaining notes are on the crystal's structure and ground state.", "Without a U, the gap in r²SCAN of a compound with moments on an open d shell can be several times too narrow."]}, "run_times": {"this_property": ["HSE06 single point with band energies (20 atoms, 32 k-points, bands at 2 k-points, spin-polarised): 45 s on 16 vCPUs (AMD EPYC).", "r²SCAN single point with independent-particle optics, 2 runs (20 atoms, 150 k-points, spin-polarised): 29 s (1 k-point for the optics, 29 empty bands) and 5.9 min (61 empty bands) on 16 vCPUs.", "Together these used 1.9 vCPU-hours."]}}